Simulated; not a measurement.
{"formula": "LiHoGe", "space_group": "P-62m", "property": "Seebeck coefficient against doping and temperature", "of": {"carriers": "holes"}, "method": {"name": "Boltzmann equation at a constant relaxation time, on r²SCAN's bands with spin–orbit coupling", "program": "VASP 6.6.1 and BoltzTraP2 26.3.1", "known_error": "In our tests on six undoped semimetals at 300 K, it had the wrong sign in four, and missed the measured coefficients by 9 to 177 μV/K. In later tests with our DFT code on ScAs and WSi₂, whose bands overlap by over 1 eV, it had the right signs, and missed their small coefficients by up to 7 μV/K. Our only test on a doped crystal whose bands overlap by over 0.1 eV in r²SCAN was Cu₃SbSe₄, which is really a semiconductor, and there it missed measured coefficients by up to 340 μV/K."}, "notes": ["The bands are VASP's, with its own PAW files, since our DFT code can't give spin–orbit coupling with the PAW files that we made to hold 4f in the core. So their gap without the coupling can differ from the ground state's.", "BoltzTraP2 interpolated the bands from 348 k-points that symmetry leaves distinct, and misses further points near the edges by about 1 meV.", "Each mass is that of one parabolic band with as many holes and the same conductivity or Seebeck coefficient. Those are of the holes alone, and count the undoped crystal's own among them.", "The values without an axis are for grains of all orientations side by side.", "While one sign of carrier conducts, the coefficient depends on how the relaxation time changes with energy, and not on its length. The second set of values has scattering in proportion to the density of states, which in doped crystals missed measurements by more, nearly always falling short, and sometimes had the wrong sign. Among undoped semimetals it had the measured sign in CoSi, NbP, NbAs, TaAs and ScAs, but on r²SCAN's bands not in Fe₂VAl.", "Doping only moves the Fermi level in the static crystal's bands, which is crude at 10²¹ per cm³. Phonon drag and polarons are left out, and whether the crystal can be so doped or so heated isn't calculated.", "The remaining notes are on the crystal's structure and ground state.", "Ho is calculated as trivalent, with its 4f electrons held in the core, so their moment and levels are left out. Its PAW file is pslibrary's, regenerated with an added f projector that was set by agreement with VASP."], "caution": "Some of these results are doubtful; see the notes after them.", "structure": {"cell": {"a": 7.019, "c": 4.212}, "sites": [["Li", "3f", 0.233, 0, 0], ["Ho", "3g", 0.5768, 0, 0.5], ["Ge", "1b", 0, 0, 0.5], ["Ge", "2c", "1/3", "2/3", 0]], "relaxed_in": "r²SCAN", "starting_structure": "a calculated one from the Materials Project"}, "values": {"net_doping_per_cm3": [1e+18, 1e+19, 1e+20, 1e+21], "seebeck_coefficient_microvolt_per_K": {"300 K": [-37, -34, 19, 27], "600 K": [-32, -29, 9, 63], "900 K": [-26, -23, 2, 87]}, "seebeck_coefficient_with_scattering_by_density_of_states_microvolt_per_K": {"300 K": [-61, -62, -47, -1], "600 K": [-60, -60, -57, 2], "900 K": [-52, -53, -54, -11]}, "seebeck_coefficient_by_axis_microvolt_per_K": {"a": {"300 K": [8, 12, 46, 30], "600 K": [28, 31, 62, 57], "900 K": [42, 44, 65, 77]}, "c": {"300 K": [-59, -57, 0, 24], "600 K": [-58, -56, -20, 68], "900 K": [-53, -51, -28, 95]}}, "conductivity_over_relaxation_time_1e18_per_ohm_m_s": {"300 K": [13, 13, 12, 45], "600 K": [18, 18, 17, 43], "900 K": [24, 23, 23, 41]}, "conductivity_over_relaxation_time_by_axis_1e18_per_ohm_m_s": {"a": {"300 K": [6.3, 6.3, 7.3, 31], "600 K": [8.2, 8.2, 9.1, 29], "900 K": [10, 10, 11, 26]}, "c": {"300 K": [26, 25, 20, 71], "600 K": [38, 37, 33, 71], "900 K": [50, 50, 46, 72]}}, "undoped_seebeck_coefficient_microvolt_per_K": {"300 K": -37, "600 K": -33, "900 K": -26}, "undoped_seebeck_coefficient_with_scattering_by_density_of_states_microvolt_per_K": {"300 K": -61, "600 K": -60, "900 K": -52}, "undoped_seebeck_coefficient_by_axis_microvolt_per_K": {"a": {"300 K": 8, "600 K": 27, "900 K": 42}, "c": {"300 K": -59, "600 K": -59, "900 K": -54}}, "undoped_conductivity_over_relaxation_time_1e18_per_ohm_m_s": {"300 K": 13, "600 K": 18, "900 K": 24}, "undoped_conductivity_over_relaxation_time_by_axis_1e18_per_ohm_m_s": {"a": {"300 K": 6.3, "600 K": 8.2, "900 K": 10}, "c": {"300 K": 26, "600 K": 38, "900 K": 50}}, "undoped_carriers_of_each_sign_per_cm3": {"300 K": 4.6e+19, "600 K": 8.4e+19, "900 K": 1.4e+20}, "fermi_level_below_the_valence_band_top_eV": {"300 K": [0.08, 0.09, 0.13, 0.33], "600 K": [0.07, 0.07, 0.11, 0.32], "900 K": [0.06, 0.06, 0.09, 0.29]}, "conductivity_mass_in_electron_masses": {"300 K": [0.46, 0.46, 0.47, 0.63], "600 K": [0.49, 0.49, 0.5, 0.66], "900 K": [0.56, 0.56, 0.57, 0.72]}, "seebeck_mass_in_electron_masses": {"300 K": [0.93, 0.96, 1.2, 0.89], "600 K": [1.1, 1.1, 1.2, 1.1], "900 K": [1.2, 1.2, 1.2, 1.3]}, "highest_power_factor_over_relaxation_time_1e10_W_per_m_K2_s": {"300 K": 8.7, "600 K": 17, "900 K": 31}, "doping_at_that_power_factor_per_cm3": {"300 K": 4e+20, "600 K": 1e+21, "900 K": 1e+21}, "seebeck_coefficient_at_that_power_factor_microvolt_per_K": {"300 K": 64, "600 K": 63, "900 K": 87}, "overlap_of_these_bands_eV": 0.18}, "ground_state": {"method": "r²SCAN", "program": "our DFT code", "energy_above_hull_meV_per_atom": 0, "magnetic_order_without_4f_moments": "none"}, "notes_on_the_results": {"notes": ["The undoped crystal's own electrons and holes change the coefficient by 10 μV/K or more up to 10²⁰ per cm³ at 300 K, up to 10²⁰ at 600 K and up to 10²¹ at 900 K, and the second set's often at heavier doping and lower temperature too. Those values, of which some even have their sign reversed, hang on the overlap, and on giving electrons and holes the same relaxation time. r²SCAN can close a real gap. In our DFT code and without spin–orbit coupling, HSE06 gives these bands no gap.", "The bands have an overlap of 0.18 eV, against an overlap of 0.16 eV without spin–orbit coupling. A narrow gap or an overlap can change much with the method, and these results with it. The 4f electrons of Ho are held in the core. That leaves out their moments, which would scatter the carriers, and their levels, which may lie in the gap and trap them.", "Within 0.3 eV of their top, the valence bands have maxima at Γ (one valley), at Γ (one valley, 0.05 eV lower) and at a point near k = (0, 0, 0.05) (2 valleys, 0.12 eV lower). Here k is in the reciprocal axes of the conventional cell. Valleys with a barrier of under 15 meV between them count as one.", "If the real crystal has a gap, even HSE06 may leave it too narrow or closed, since the structure was relaxed without one, which can move the bonds that set it.", "The undoped values hang on the overlap, and the coefficient above all on the assumption that electrons and holes have the same relaxation time.", "The highest power factor is sought among the dopings of 10¹⁷ to 10²¹ per cm³ that give the coefficient the carriers' own sign, and leave the Fermi level within 0.5 eV of the overlap. At 600 and 900 K it is still rising at one of those limits. At 300, 600 and 900 K its coefficient is under 100 μV/K in size, so the carriers' own conduction of heat would leave a poor thermoelectric.", "The remaining notes are on the crystal's structure and ground state.", "Learned potentials relaxed some other structures of this formula and put them higher, and DFT didn't calculate them, so one may still be lower.", "The ground state's bands, in r²SCAN, touch or overlap only slightly, and that functional can close a real gap."]}, "run_times": {"this_property": ["VASP, r²SCAN single point, 2 runs (9 atoms): 76 s (45 k-points, light settings) and 4.8 min (360 k-points) on 4 vCPUs (AMD EPYC).", "VASP, r²SCAN single point with band energies (9 atoms, 360 k-points, bands at 315 k-points): 10 min on 16 vCPUs (AMD EPYC).", "VASP, r²SCAN+SOC single point with band energies, 4 runs (9 atoms, 360 k-points): from 27 min (bands at 30 k-points) to 75 min (bands at 204 k-points) on 16 vCPUs, summing to 3.0 h.", "BoltzTraP2, band interpolation and Boltzmann transport (9 atoms, 18 bands, 348 irreducible k-points): 30 s on 4 vCPUs (AMD EPYC).", "BoltzTraP2, band interpolation and search for valleys (9 atoms, 18 bands, 348 irreducible k-points): 21 s on 4 vCPUs (AMD EPYC).", "Together these used 51 vCPU-hours."]}}